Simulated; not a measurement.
{"formula": "BaMoO4", "space_group": "I4_1/a", "property": "point defect", "of": {"defect": "Ba vacancy"}, "method": {"name": "r²SCAN supercell at one k-point, searched from several starting structures in PBEsol, corrected for its size, and set against HSE06's band edges", "program": "VASP 6.6.1, with our DFT code for the band edges and the permittivity, and pydefect 0.10.1 for the correction", "known_error": "This sort of defect wasn't checked systematically, but donors' levels deeper than 0.1 eV were 0.4 eV from measured ones on average, and anion vacancies' 0.6 eV; formation energies were 0.5 eV off for Schottky and Frenkel pairs, nearly all in halides, and a like calculation of neutral oxygen vacancies was 0.8 eV off."}, "notes": ["Charges from +2 to −2 were calculated, in a supercell of 60 atoms whose images lie 10.9 Å apart. There, at one mean-value k-point, away from Γ, VASP relaxed 24 defect structures with PBEsol, and then, with r²SCAN, the best at each charge that the defect held. A relaxation stops, often at its first step in the second functional, once it is predicted to gain under 4 meV more in the first or 8 meV in the second, and that gain is counted. One that runs out of steps may have up to 50 meV left. The size correction (after Kumagai and Oba) uses a static permittivity of 8.0 to 10.2 by axis.", "Each charge's spin was chosen at a k-point that splits degenerate levels, and in PBEsol unless another came close there, so a higher one may be the true one. Only the nearest neighbours are listed, so longer bonds may be left out.", "The remaining notes are on the crystal's structure and ground state.", "In a wide-gap oxide of Ti, V, Nb, Ta, Mo or W, the gap in r²SCAN is typically 0 to 15% below the measured edge of absorption, by our tests."], "caution": "Some of these results are doubtful; see the notes after them.", "values": {"stable_charges": null, "transition_levels": null, "formation_energy_with_fermi_level_at_valence_band_top_eV": null, "formation_energy_with_fermi_level_in_mid_gap_eV": null}, "structure": {"origin_choice": 2, "cell": {"a": 5.616, "c": 12.758}, "sites": [["Ba", "4a", 0, 0.25, 0.125], ["Mo", "4b", 0, 0.25, 0.625], ["O", "16f", 0.1208, 0.0177, 0.7025]], "relaxed_in": "r²SCAN", "starting_structure": "a measured one from the Crystallography Open Database"}, "ground_state": {"method": "r²SCAN", "program": "our DFT code", "energy_above_hull_meV_per_atom": 0, "magnetic_order": "none"}, "notes_on_the_results": {"notes": ["The band edges are HSE06's, by our DFT code, 5.6 eV apart. Aligned by the mean electrostatic potential, HSE06's valence-band top lies 0.71 eV below r²SCAN's, and its conduction-band bottom 0.38 eV above r²SCAN's, whose gap is 4.49 eV with the supercell's settings. Unless it is said below, a deep level stays put while those edges move, so its depth changes by that edge's shift.", "The defect's levels aren't settled, since at a charge of 0 the whole cell rearranged. Started from the same rearrangement, the perfect supercell gains nothing that matters in PBEsol, so the rearrangement is the defect's own, and reaches too far for this cell.", "The study goes on without counting those runs of the defect, so none of the numbers below is settled. As the Fermi level rises through the gap, the defect's charge goes from +2 to +1, then −2. (+2/+1) lies 1.49 eV above the valence-band top and 4.09 eV below the conduction-band bottom. (+1/−2) lies 1.50 eV above the valence-band top and 4.08 eV below the conduction-band bottom. It takes more than one electron at once (negative U), and there the charge 0 lies 0.58 eV higher and −1 lies 0.17 eV higher with its hole self-trapped (and its self-interaction taken out).", "At a charge of −2, its 8 nearest O (at first 2.75 to 2.79 Å away) move about 0.2 Å outwards. At a charge of +1, with one unpaired electron and 92% of the atoms' spin on two O, one O atom nearby moves 1.8 Å towards the site, and then has 1 Mo at 1.73 Å, while one other O atom moves 1.4 Å, and two O have formed a bond of 1.32 Å. At a charge of +2, with two unpaired electrons and 98% of the atoms' spin on two O, one O atom nearby moves 2.3 Å, into the empty site, and then has 1 O at 1.22 Å, while 3 other O atoms move 2.2 to 2.3 Å towards the site.", "Formation energy, not settled: 1.49 eV with the Fermi level in mid-gap (1.08 eV at the valence-band top and −4.10 eV at the conduction-band bottom), under the conditions of growth that favour the defect most, with a chemical potential, counted from the element at 0 K, of −7.19 eV for Ba, in equilibrium with O₂ gas at 1000 K and 1 bar and solid MoO₃ from the Materials Project. Under the conditions that favour it least, it costs 4.53 eV more. Where the energy is below zero, the defect would form until it had moved the Fermi level.", "At a charge of +2 the defect can capture an electron from the conduction-band bottom, which frees 4.09 eV. Its luminescence isn't settled, since its levels aren't, so these numbers are only for information. The atoms then rearrange, by 14.2 amu^½ Å in mass-weighted distance, and give 2.74 eV to phonons, so the emission peaks at 1.36 eV. Of that relaxation, 0.35 eV is the correction for the cell's size, mostly for the ions' polarisation beyond it. The motion and its forces are only those within the cell. An atom moves by 1.5 Å or more, so that distance is too long if a like site lies nearer. By the forces that set off that motion, the phonons' mean energy is 25 meV, and so the Huang–Rhys factor is 111. That makes the band 0.61 eV wide at half its height in the cold, and 0.92 eV at 300 K. The two states' parabolas cross 0.17 eV up, which is the classical barrier to capture without light. Any error in HSE06's gap passes into these energies.", "At a charge of +2 and 0 at least one starting structure didn't settle, or rearranged the whole cell, and is left out. At a charge of 0 or above, the vacancy's holes can bond the anions around it in many ways. So further starting structures brought those anions together, or moved one towards the empty site. The most promising new structures, if any, were also relaxed in r²SCAN, and count where it finds them clearly lower. A still lower one isn't ruled out.", "These further numbers aren't settled. Another state at a charge of 0 isn't counted, since the whole cell rearranged. If it is counted, then by r²SCAN's own states, at +2, +1, 0, −1 and −2, without the trapped one, the uncounted state at a charge of 0 misses being stable by 0.18 eV.", "The remaining notes are on the crystal's structure and ground state.", "Learned potentials relaxed some other structures of this formula and put them higher, and DFT didn't calculate them, so one may still be lower."]}, "run_times": {"this_property": ["Our DFT code, r²SCAN single point (12 atoms, 4×4×4 k-mesh): 4 s on 4 vCPUs (AMD EPYC).", "Our DFT code, HSE06 single point with band energies (12 atoms, 32 k-points, bands at 1 k-point): 16 s on 16 vCPUs (AMD EPYC).", "Our DFT code, r²SCAN single point with band energies (12 atoms, 5×5×5 k-mesh, bands at 4 k-points): 7 s on 4 vCPUs (Intel Xeon).", "Our DFT code, r²SCAN DFPT Γ-point phonons, permittivity and Born charges with their ground state (12 atoms, 4×4×4 k-mesh, further k-points of its own for the field's response): 12 s on 16 vCPUs (AMD EPYC).", "pydefect, finite-size charge corrections, 27 runs: 2 to 3 s each on 4 vCPUs, summing to 61 s.", "Its runs, timed or not, include those on the perfect crystal, and any on an element, but not those behind its hull of competing phases."]}}